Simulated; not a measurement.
{"formula": "Y2Rh5ZnGa2", "space_group": "P4/mbm", "property": "Bader charges", "method": {"name": "r²SCAN, with Bader's analysis of the density", "program": "our DFT code", "known_error": "In our tests on over 100 crystals, our DFT code's and VASP's mean charges of an element differed by 0.01 e in the median, and by about 0.3 e at most, in perchlorates, where our DFT code's match a calculation with all the electrons."}, "notes": ["Sites are numbered by element in the order of the structure's list, and are given only where an element's atoms differ by 0.05 e or more.", "A Bader charge is not an oxidation state: in a salt it's usually smaller, and in an alloy it also counts how the atoms share the space.", "Our own script averages the atoms' charges, and gives any maximum of the density on a bond between two like atoms of a non-metal or metalloid to those atoms.", "Electrons between the atoms, as in an electride, count as an atom's unless the density has a maximum there."], "values": {"mean_charges_e": {"Y": 1.72, "Rh": -0.84, "Zn": 0.29, "Ga": 0.22}, "charges_of_unlike_sites_e": {"Rh1": -0.97, "Rh2": -0.8}, "mean_basin_volumes_Å3": {"Y": 14.1, "Rh": 19.7, "Zn": 13.2, "Ga": 12.1}}, "structure": {"cell": {"a": 9.733, "c": 3.466}, "sites": [["Y", "4g", 0.1729, 0.6729, 0], ["Rh", "2c", 0, 0.5, 0.5], ["Rh", "8j", 0.066, 0.2016, 0.5], ["Zn", "2a", 0, 0, 0], ["Ga", "4g", 0.3733, 0.8733, 0]], "relaxed_in": "r²SCAN", "starting_structure": "a calculated one from the Alexandria database"}, "ground_state": {"method": "r²SCAN", "program": "our DFT code", "energy_above_hull_meV_per_atom": 53, "magnetic_order": "none"}, "run_times": {"this_property": ["Our DFT code, r²SCAN single point with Bader charges (20 atoms, 288 k-points): 30 s on 16 vCPUs (Intel Xeon)."]}}